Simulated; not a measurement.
{"formula": "Bi6RuO12", "space_group": "P-1", "property": "Raman spectrum", "method": {"name": "harmonic modes at Γ, from force constants by displacements in r²SCAN", "program": "The DFT code, with our own scripts for the modes and their symmetries", "known_error": "In our tests on 8 metals, half of 23 measured Raman lines were met within 2.1%, but three were 13 to 15% off."}, "notes": ["Only a few kinds of bond are examined in naming a mode's motion, so it may also stretch others.", "The lines' areas aren't calculated.", "Scattering by magnons is left out.", "The k-points can move a metal's low modes far: in our tests a denser mesh raised one by half in one metal, and made a large imaginary one real in another.", "The vibrations are calculated without spin–orbit coupling, which can shift them with such heavy atoms.", "The remaining notes are on the crystal's structure and ground state.", "Without a U, r²SCAN can turn an insulating oxide or halide with moments into a metal.", "The magnetic orders were compared without spin–orbit coupling, which is strong on Ru, and can change which is lowest.", "r²SCAN can give a metal moments that are too large, or that the real one lacks, and can choose the wrong order."], "caution": "Some of these results are doubtful; see the notes after them.", "structure": {"cell": {"a": 6.677, "b": 6.685, "c": 6.745, "alpha": 98.67, "beta": 101.7, "gamma": 100.15}, "sites": [["Bi", "2i", 0.1476, 0.5865, 0.2908], ["Bi", "2i", 0.2913, 0.1429, 0.5837], ["Bi", "2i", 0.4176, 0.7075, 0.8531], ["Ru", "1a", 0, 0, 0], ["O", "2i", 0.0144, 0.7153, 0.9351], ["O", "2i", 0.0716, 0.9769, 0.2895], ["O", "2i", 0.1747, 0.4158, 0.5426], ["O", "2i", 0.2948, 0.0684, 0.9898], ["O", "2i", 0.4256, 0.5514, 0.1772], ["O", "2i", 0.4412, 0.8003, 0.5583]], "relaxed_in": "r²SCAN", "starting_structure": "a calculated one from the Alexandria database"}, "values": {"lines_allowed_by_symmetry": 27, "strongest_line_cm-1": null, "strongest_line_percent_of_area": null, "strongest_line_efficiency_1e-9_per_cm_per_sr": null, "total_efficiency_1e-9_per_cm_per_sr": null, "lines": [{"frequency_cm-1": 68, "symmetry": "Ag", "kinetic_energy_and_motion": "Bi 96%"}, {"frequency_cm-1": 70, "symmetry": "Ag", "kinetic_energy_and_motion": "Bi 95%"}, {"frequency_cm-1": 73, "symmetry": "Ag", "kinetic_energy_and_motion": "Bi 97%"}, {"frequency_cm-1": 85, "symmetry": "Ag", "kinetic_energy_and_motion": "Bi 96%"}, {"frequency_cm-1": 98, "symmetry": "Ag", "kinetic_energy_and_motion": "Bi 97%"}, {"frequency_cm-1": 99, "symmetry": "Ag", "kinetic_energy_and_motion": "Bi 95%"}, {"frequency_cm-1": 135, "symmetry": "Ag", "kinetic_energy_and_motion": "Bi 82%, O 18%"}, {"frequency_cm-1": 137, "symmetry": "Ag", "kinetic_energy_and_motion": "Bi 85%, O 15%"}, {"frequency_cm-1": 144, "symmetry": "Ag", "kinetic_energy_and_motion": "Bi 84%, O 16%"}, {"frequency_cm-1": 162, "symmetry": "Ag", "kinetic_energy_and_motion": "O 84%, Bi 16%"}, {"frequency_cm-1": 171, "symmetry": "Ag", "kinetic_energy_and_motion": "O 94%"}, {"frequency_cm-1": 200, "symmetry": "Ag", "kinetic_energy_and_motion": "O 93%"}, {"frequency_cm-1": 220, "symmetry": "Ag", "kinetic_energy_and_motion": "O 97%"}, {"frequency_cm-1": 229, "symmetry": "Ag", "kinetic_energy_and_motion": "O 95%"}, {"frequency_cm-1": 249, "symmetry": "Ag", "kinetic_energy_and_motion": "O 87%"}, {"frequency_cm-1": 269, "symmetry": "Ag", "kinetic_energy_and_motion": "O 91%"}, {"frequency_cm-1": 295, "symmetry": "Ag", "kinetic_energy_and_motion": "O 97%"}, {"frequency_cm-1": 335, "symmetry": "Ag", "kinetic_energy_and_motion": "O 99%"}, {"frequency_cm-1": 347, "symmetry": "Ag", "kinetic_energy_and_motion": "O 98%"}, {"frequency_cm-1": 354, "symmetry": "Ag", "kinetic_energy_and_motion": "O 99%"}, {"frequency_cm-1": 371, "symmetry": "Ag", "kinetic_energy_and_motion": "O 100%"}, {"frequency_cm-1": 464, "symmetry": "Ag", "kinetic_energy_and_motion": "O 99%"}, {"frequency_cm-1": 479, "symmetry": "Ag", "kinetic_energy_and_motion": "O 99%"}, {"frequency_cm-1": 495, "symmetry": "Ag", "kinetic_energy_and_motion": "O 100%; stretches Ru–O"}, {"frequency_cm-1": 562, "symmetry": "Ag", "kinetic_energy_and_motion": "O 99%"}, {"frequency_cm-1": 578, "symmetry": "Ag", "kinetic_energy_and_motion": "O 98%"}, {"frequency_cm-1": 666, "symmetry": "Ag", "kinetic_energy_and_motion": "O 100%; stretches Ru–O"}], "optical_modes_by_where_symmetry_allows_them": {"Raman": "27Ag", "infrared": "27Au"}}, "ground_state": {"method": "r²SCAN", "program": "dft", "energy_above_hull_meV_per_atom": 25, "magnetic_order": "antiferromagnetic"}, "notes_on_the_results": {"notes": ["In r²SCAN the crystal has no gap, so any laser would be in resonance.", "A separate calculation of its harmonic spectrum, by frozen waves, found no imaginary mode at its own wavevectors.", "The remaining notes are on the crystal's structure and ground state.", "The crystal's relaxation began in space group R-3 with 19 atoms in the primitive cell, and didn't keep that symmetry.", "Against the structure on which the magnetic orders were first compared, the lowest one's relaxation strains the crystal by up to 2.0% and shifts atoms by up to 0.12 Å."]}, "run_times": {"this_property": ["r²SCAN finite-difference Γ-point phonons with their ground state (38 atoms, 192 k-points, spin-polarised): 4.8 h on 32 vCPUs (AMD EPYC)."]}}